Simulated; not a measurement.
{"material": "NiGe on CdS(000-1)", "family": "semiconductors under one contact", "design": {"semiconductor": "CdS", "face": "(000-1)", "contact": "NiGe"}, "name": "NiGe on CdS(000-1)", "semiconductor": "CdS", "semiconductor_face": "(000-1)", "contact": "NiGe", "contact_structure": "MnP type", "contact_space_group": "Pnma", "spin": "none, so any magnetic order is left out", "terminating_element": null, "segregated_element": null, "method": "Periodic cells of alternating semiconductor and contact, each with two interfaces and its own orientation of the contact, which takes the strain. The learned potential PET-MAD chose each cell's endings and arrangement. Our DFT code then relaxed all but the semiconductor's middle in r²SCAN (PAW, 480 eV). A barrier joins r²SCAN's Fermi level to the bulk's HSE06 band edges through the electrostatic potential in that middle, with spin–orbit coupling in the valence edge. It is the named face's, and the interface energy is the mean of that face's and the opposite one's. The interface energy is against the bulk semiconductor and the strained contact, whose strain energy is the learned potential's, at the chemical potentials given, which are in the middle of any range that is left free, and against the pure element for any added atoms. That with no reservoir has each cell at the potentials that favour it least, of those that the two crystals allow. A relaxation has settled once its forces are under 0.12 eV/Å and the next step promises under 0.03 eV, or once they are under 0.35 eV/Å and two steps have gained under 0.03 eV.", "check_against_measurements": {"summary": "The calculated electron barriers were compared with 84 published values, for cleanly laid metals and a few silicides on 16 semiconductors, and their difference between two semiconductors under one contact was 0.42 eV off (root mean square), or 0.38 eV without two partly finished cases. Diamond, SiC, GaN and ZnO were then set aside, as their barriers had been 0.6 to 1.2 eV off in separate checks of changing the contact, and on the other eleven it was 0.30 eV off, against 0.58 eV for predicting none, with barriers that were 0.16 eV too low on average, and nearly 0.4 eV on ZnS, ZnTe and CdTe. The difference between two contacts on one III–V crystal was worse than predicting none, and so was that between two nitrides or other such compounds on Si or Ge. On Ge, counting a later comparison, six of the seven contacts that were calculated under 0.35 eV measure 0.49 to 0.60. The ordered alloys, InAs, GaSb, AlSb, AlP, BP, BAs, BeTe, CdSe, the polar faces of CdS, compound contacts on any of these but Si and Ge, hole barriers, interface energies and the effect of changing the face are unchecked.", "properties": {"electron barrier": {"bar": "missed, with an error in a change of 0.42 eV, against a bar of 0.40 and 1.50 for predicting no change, once two partly finished cases are counted", "least_change_taken_as_resolved": "0.45 eV"}}, "failed": {"a barrier's change between two contacts on one III–V crystal": "an error in a change of 0.22 eV, against a bar of 0.40 and 0.17 for predicting no change", "a barrier's change between two nitrides or other such compounds on Si or Ge": "an error in a change of 0.36 eV, against a bar of 0.40 and 0.26 for predicting no change"}}, "notes": ["on this polar face the barrier is rough, as the potential's slope in the semiconductor's middle is followed in a straight line to the face", "every interface is clean and at 0 K; the search lets the outer 3 to 4 Å of each crystal mix, which for a reactive metal can take up most or all of the contact, as that may be only 11 Å thick", "the search is short and can miss the lowest arrangement, and the barriers have no image lowering or band bending", "the k-mesh is shifted to leave out the zone's centre, so states at a band's very edge aren't sampled; a negative barrier means that the Fermi level lies in the band, and its size is rough", "VASP supplied the band edges' small steps from the k-mesh to the true extrema, and the spin–orbit shift", "the search could add or remove outer atoms, so the element that meets the contact needn't be the one that usually ends this face"], "caution": "Some of these results are doubtful; see the notes after them.", "electron_barrier_eV": 0.24, "hole_barrier_eV": 1.92, "hse06_band_gap_eV": 2.16, "interface_energy_J_per_m2": 0.92, "interface_energy_with_no_reservoir_J_per_m2": 1.47, "values_are": "means over the cells", "cells_without_a_result": 0, "barrier_standard_error_eV": 0.2, "barrier_standard_error_is": "from these cells' scatter", "chemical_potentials_against_the_elements_eV": {"Cd": -0.81, "S": -0.81, "Ni": -0.26, "Ge": -0.26}, "cells": [{"contact_face": "(001)", "contact_strains_percent": [4.7, -1.8], "area_angstrom2": 75.3, "formula": "Cd35Ge36Ni40S40", "electron_barrier_eV": 0.05, "hole_barrier_eV": 2.12, "interface_energy_J_per_m2": 1.1, "rough_electron_barrier_at_the_opposite_face_eV": 0.52, "k_mesh": [4, 4, 1], "largest_force_eV_per_angstrom": 0.065, "relaxation_settled": true, "thickest_mixed_layer_angstrom": 0.0, "contact_atoms": 76, "contact_atoms_over_3.6_angstrom_from_the_semiconductors": 50, "structure_from_the_learned_potential": {"lattice_angstrom": [[6.256, 3.612, 0.0], [-8.341, 7.223, 0.0], [0.397, 1.52, 38.893]], "species": ["Ni", "Ni", "Ni", "Ni", "Ge", "Ge", "Ge", "Ge", "Ge", "Ge", "Ge", "Ge", "Ni", "Ni", "Ni", "Ni", "Ni", "Ni", "Ni", "Ni", "S", "S", "S", "S", "S", "Cd", "Cd", "Cd", "Cd", "Cd", "S", "S", "S", "S", "S", "Cd", "Cd", "Cd", "Cd", "Cd", "S", "S", "S", "S", "S", "Cd", "Cd", "Cd", "Cd", "Cd", "S", "S", "S", "S", "S", "Cd", "Cd", "Cd", "Cd", "Cd", "S", "S", "S", "S", "S", "Cd", "Cd", "Cd", "Cd", "Cd", "S", "S", "S", "S", "S", "Cd", "Cd", "Cd", "Cd", "Cd", "S", "S", "S", "S", "S", "Cd", "Cd", "Cd", "Cd", "Cd", "S", "S", "S", "S", "S", "Ge", "Ge", "Ge", "Ge", "Ni", "Ni", "Ni", "Ni", "Ni", "Ni", "Ni", "Ni", "Ge", "Ge", "Ge", "Ge", "Ge", "Ge", "Ge", "Ge", "Ni", "Ni", "Ni", "Ni", "Ni", "Ni", "Ni", "Ni", "Ge", "Ge", "Ge", "Ge", "Ge", "Ge", "Ge", "Ge", "Ni", "Ni", "Ni", "Ni", "Ni", "Ni", "Ni", "Ni", "Ge", "Ge", "Ge", "Ge", "Ge", "Ge", "Ge", "Ge", "Ni", "Ni", "Ni", "Ni"], "cartesian_positions_angstrom": [[-3.598, 7.439, -15.028], [-0.366, 9.3, -14.976], [2.17, 4.744, -14.924], [-0.942, 2.94, -14.86], [-1.316, 7.168, -14.37], [-4.335, 5.197, -14.327], [4.445, 4.446, -14.12], [1.329, 2.655, -14.106], [-1.723, 4.426, -13.204], [-4.259, 8.697, -13.167], [-7.408, 6.93, -13.136], [1.142, 5.974, -13.17], [-5.073, 6.502, -12.527], [2.538, 4.179, -12.474], [-2.031, 8.422, -12.414], [-1.762, 2.338, -12.262], [-0.914, 6.313, -12.199], [1.965, 1.549, -12.134], [-4.005, 4.3, -12.132], [5.09, 3.365, -12.049], [0.029, 8.238, -11.355], [-3.1, 6.536, -11.348], [2.709, 6.063, -11.064], [-0.043, 1.498, -11.177], [3.237, 2.826, -10.903], [-4.075, 7.229, -8.961], [-0.005, 0.059, -8.967], [0.008, 7.308, -8.903], [2.085, 3.566, -8.686], [-2.129, 3.551, -8.846], [-0.033, 4.84, -8.172], [-2.075, 8.518, -8.077], [-4.147, 4.834, -8.046], [-6.197, 8.32, -8.036], [4.19, 4.807, -7.985], [-6.256, 8.427, -5.5], [-4.17, 4.816, -5.5], [-2.085, 8.427, -5.5], [4.17, 4.816, -5.5], [0.0, 4.816, -5.5], [-4.17, 7.223, -4.666], [-2.085, 3.612, -4.666], [0.0, 7.223, -4.666], [0.0, 0.0, -4.666], [2.085, 3.612, -4.666], [-4.17, 7.223, -2.112], [-2.085, 3.612, -2.112], [0.0, 7.223, -2.112], [0.0, 0.0, -2.112], [2.085, 3.612, -2.112], [-6.256, 8.427, -1.277], [-4.17, 4.816, -1.277], [-2.085, 8.427, -1.277], [4.17, 4.816, -1.277], [0.0, 4.816, -1.277], [-6.256, 8.427, 1.277], [-4.17, 4.816, 1.277], [-2.085, 8.427, 1.277], [4.17, 4.816, 1.277], [0.0, 4.816, 1.277], [-4.17, 7.223, 2.112], [-2.085, 3.612, 2.112], [0.0, 7.223, 2.112], [0.0, 0.0, 2.112], [2.085, 3.612, 2.112], [-4.17, 7.223, 4.666], [-2.085, 3.612, 4.666], [0.0, 7.223, 4.666], [0.0, 0.0, 4.666], [2.085, 3.612, 4.666], [-6.256, 8.427, 5.5], [-4.17, 4.816, 5.5], [-2.085, 8.427, 5.5], [4.17, 4.816, 5.5], [0.0, 4.816, 5.5], [-2.137, 8.363, 8.012], [4.142, 4.895, 8.029], [-0.066, 4.796, 8.028], [-6.168, 8.387, 8.036], [-4.142, 4.821, 8.078], [-2.094, 10.826, 8.658], [2.067, 3.61, 8.754], [-0.02, 7.218, 8.832], [-4.148, 7.207, 9.048], [-2.077, 3.612, 9.051], [-2.167, 10.705, 11.115], [1.968, 3.674, 11.243], [-0.17, 7.266, 11.336], [-4.065, 7.337, 11.672], [-1.956, 3.574, 11.661], [1.942, 1.209, 12.01], [-4.223, 4.78, 12.083], [4.128, 4.624, 12.166], [0.126, 4.936, 12.417], [-2.01, 8.62, 12.517], [4.238, 3.432, 14.286], [1.329, 1.2, 14.295], [-4.459, 4.088, 14.328], [-1.449, 5.915, 14.61], [-1.875, 9.88, 14.678], [0.879, 5.48, 14.708], [-4.718, 8.327, 14.967], [-2.242, 3.726, 15.043], [2.174, 3.156, 15.387], [-0.294, 7.752, 15.43], [-0.778, 1.458, 15.418], [-3.568, 5.917, 15.543], [-5.877, 6.377, 15.807], [3.048, 5.352, 15.841], [-0.069, 3.656, 15.932], [-2.636, 8.103, 15.983], [-2.149, 10.794, 17.028], [0.488, 6.282, 17.05], [3.038, 1.86, 17.142], [-2.699, 4.551, 17.221], [0.717, 2.228, 17.643], [-1.837, 6.745, 17.68], [3.868, 4.053, 17.658], [-5.047, 4.949, 17.642], [-0.552, 4.48, 18.258], [-3.176, 8.991, 18.24], [2.574, 6.263, 18.199], [-6.307, 7.19, 18.172], [1.762, 4.052, 18.829], [-0.838, 8.579, 18.852], [-1.354, 2.247, 18.843], [-3.981, 6.75, 18.828], [1.229, 1.357, 19.899], [-1.357, 5.867, 19.953], [4.363, 3.178, 19.927], [-4.499, 4.045, 19.914], [-4.784, 8.169, 20.523], [0.966, 5.432, 20.561], [-1.648, 9.975, 20.543], [-2.16, 3.637, 20.546], [2.25, 3.202, 21.074], [-0.334, 7.7, 21.118], [-0.863, 1.397, 21.098], [-3.469, 5.882, 21.094], [-0.058, 3.593, 21.779], [-2.672, 8.11, 21.664], [3.074, 5.402, 21.76], [-5.789, 6.315, 21.696], [-5.311, 9.093, 22.796], [0.463, 6.282, 22.814], [-2.135, 10.863, 22.814], [-2.664, 4.498, 22.82], [0.733, 2.211, 23.54], [-1.855, 6.743, 23.393], [3.901, 4.04, 23.506], [-5.015, 4.914, 23.424]]}, "structure_relaxed_in_r2scan": {"lattice_angstrom": [[6.256, 3.612, 0.0], [-8.341, 7.223, 0.0], [0.464, 1.483, 38.934]], "species": ["Ni", "Ni", "Ni", "Ni", "Ge", "Ge", "Ge", "Ge", "Ge", "Ge", "Ge", "Ge", "Ni", "Ni", "Ni", "Ni", "Ni", "Ni", "Ni", "Ni", "S", "S", "S", "S", "S", "Cd", "Cd", "Cd", "Cd", "Cd", "S", "S", "S", "S", "S", "Cd", "Cd", "Cd", "Cd", "Cd", "S", "S", "S", "S", "S", "Cd", "Cd", "Cd", "Cd", "Cd", "S", "S", "S", "S", "S", "Cd", "Cd", "Cd", "Cd", "Cd", "S", "S", "S", "S", "S", "Cd", "Cd", "Cd", "Cd", "Cd", "S", "S", "S", "S", "S", "Cd", "Cd", "Cd", "Cd", "Cd", "S", "S", "S", "S", "S", "Cd", "Cd", "Cd", "Cd", "Cd", "S", "S", "S", "S", "S", "Ge", "Ge", "Ge", "Ge", "Ni", "Ni", "Ni", "Ni", "Ni", "Ni", "Ni", "Ni", "Ge", "Ge", "Ge", "Ge", "Ge", "Ge", "Ge", "Ge", "Ni", "Ni", "Ni", "Ni", "Ni", "Ni", "Ni", "Ni", "Ge", "Ge", "Ge", "Ge", "Ge", "Ge", "Ge", "Ge", "Ni", "Ni", "Ni", "Ni", "Ni", "Ni", "Ni", "Ni", "Ge", "Ge", "Ge", "Ge", "Ge", "Ge", "Ge", "Ge", "Ni", "Ni", "Ni", "Ni"], "cartesian_positions_angstrom": [[-3.643, 7.487, -15.065], [-0.444, 9.326, -15.003], [2.087, 4.77, -14.952], [-1.011, 2.964, -14.957], [-1.348, 7.126, -14.408], [-4.385, 5.201, -14.414], [4.37, 4.444, -14.155], [1.22, 2.718, -14.083], [-1.813, 4.444, -13.284], [-4.299, 8.828, -13.256], [-7.446, 6.946, -13.165], [1.12, 6.104, -13.243], [-5.076, 6.641, -12.715], [2.552, 4.389, -12.452], [-2.071, 8.408, -12.5], [-1.112, 2.393, -12.45], [-0.953, 6.297, -12.206], [1.94, 1.584, -12.17], [-4.084, 4.468, -12.213], [5.065, 3.376, -12.101], [-0.01, 8.135, -11.345], [-3.19, 6.568, -11.404], [3.211, 6.338, -11.371], [0.075, 1.285, -11.004], [3.17, 2.931, -10.949], [-4.104, 7.162, -9.004], [-0.012, -0.035, -8.776], [-0.002, 7.21, -8.936], [2.037, 3.528, -8.728], [-2.156, 3.488, -8.953], [-0.072, 4.772, -8.143], [-2.087, 8.402, -8.049], [-4.164, 4.772, -8.053], [-6.176, 8.292, -8.014], [4.147, 4.768, -7.974], [-6.256, 8.427, -5.5], [-4.17, 4.816, -5.5], [-2.085, 8.427, -5.5], [4.17, 4.816, -5.5], [0.0, 4.816, -5.5], [-4.17, 7.223, -4.666], [-2.085, 3.612, -4.666], [0.0, 7.223, -4.666], [0.0, 0.0, -4.666], [2.085, 3.612, -4.666], [-4.17, 7.223, -2.112], [-2.085, 3.612, -2.112], [0.0, 7.223, -2.112], [0.0, 0.0, -2.112], [2.085, 3.612, -2.112], [-6.256, 8.427, -1.277], [-4.17, 4.816, -1.277], [-2.085, 8.427, -1.277], [4.17, 4.816, -1.277], [0.0, 4.816, -1.277], [-6.256, 8.427, 1.277], [-4.17, 4.816, 1.277], [-2.085, 8.427, 1.277], [4.17, 4.816, 1.277], [0.0, 4.816, 1.277], [-4.17, 7.223, 2.112], [-2.085, 3.612, 2.112], [0.0, 7.223, 2.112], [0.0, 0.0, 2.112], [2.085, 3.612, 2.112], [-4.17, 7.223, 4.666], [-2.085, 3.612, 4.666], [0.0, 7.223, 4.666], [0.0, 0.0, 4.666], [2.085, 3.612, 4.666], [-6.256, 8.427, 5.5], [-4.17, 4.816, 5.5], [-2.085, 8.427, 5.5], [4.17, 4.816, 5.5], [0.0, 4.816, 5.5], [-2.144, 8.363, 8.023], [4.139, 4.897, 8.036], [-0.069, 4.79, 8.034], [-6.168, 8.388, 8.041], [-4.144, 4.826, 8.085], [-2.094, 10.828, 8.655], [2.064, 3.608, 8.76], [-0.021, 7.215, 8.821], [-4.157, 7.205, 9.059], [-2.084, 3.615, 9.056], [-2.16, 10.706, 11.121], [1.969, 3.677, 11.264], [-0.168, 7.237, 11.337], [-4.089, 7.332, 11.707], [-1.954, 3.569, 11.687], [1.919, 1.223, 12.052], [-4.233, 4.762, 12.124], [4.136, 4.617, 12.159], [0.114, 4.929, 12.419], [-2.013, 8.601, 12.461], [4.248, 3.462, 14.339], [1.306, 1.271, 14.351], [-4.496, 4.144, 14.394], [-1.45, 5.969, 14.735], [-1.825, 9.962, 14.753], [0.87, 5.523, 14.742], [-4.749, 8.338, 14.962], [-2.25, 3.746, 15.046], [2.194, 3.183, 15.426], [-0.303, 7.788, 15.504], [-0.788, 1.471, 15.46], [-3.57, 5.94, 15.574], [-5.87, 6.404, 15.858], [3.036, 5.392, 15.86], [-0.07, 3.675, 15.94], [-2.667, 8.16, 15.986], [-2.141, 10.806, 17.063], [0.501, 6.283, 17.074], [3.053, 1.842, 17.149], [-2.692, 4.537, 17.224], [0.724, 2.243, 17.637], [-1.846, 6.751, 17.643], [3.863, 4.057, 17.636], [-5.036, 4.965, 17.646], [-0.551, 4.488, 18.264], [-3.172, 9.006, 18.257], [2.568, 6.272, 18.228], [-6.31, 7.205, 18.205], [1.79, 4.015, 18.846], [-0.821, 8.544, 18.87], [-1.333, 2.207, 18.851], [-3.955, 6.727, 18.835], [1.217, 1.382, 19.918], [-1.369, 5.886, 19.947], [4.353, 3.196, 19.931], [-4.511, 4.066, 19.93], [-4.779, 8.151, 20.476], [0.972, 5.417, 20.516], [-1.643, 9.969, 20.515], [-2.155, 3.62, 20.504], [2.263, 3.197, 21.111], [-0.335, 7.683, 21.139], [-0.871, 1.39, 21.124], [-3.46, 5.87, 21.122], [-0.06, 3.602, 21.762], [-2.691, 8.145, 21.657], [3.054, 5.43, 21.75], [-5.806, 6.341, 21.692], [-5.285, 9.043, 22.787], [0.479, 6.252, 22.797], [-2.126, 10.85, 22.815], [-2.644, 4.451, 22.804], [0.744, 2.215, 23.497], [-1.87, 6.735, 23.32], [3.88, 4.024, 23.443], [-5.017, 4.91, 23.364]]}}, {"contact_face": "(101)", "contact_strains_percent": [6.0, 4.7], "area_angstrom2": 60.2, "formula": "Cd28Ge24Ni28S32", "electron_barrier_eV": 0.44, "hole_barrier_eV": 1.72, "interface_energy_J_per_m2": 0.74, "rough_electron_barrier_at_the_opposite_face_eV": 0.49, "k_mesh": [4, 4, 1], "largest_force_eV_per_angstrom": 0.074, "relaxation_settled": true, "thickest_mixed_layer_angstrom": 0.5, "contact_atoms": 52, "contact_atoms_over_3.6_angstrom_from_the_semiconductors": 29, "structure_from_the_learned_potential": {"lattice_angstrom": [[6.256, 3.612, 0.0], [-4.17, 7.223, 0.0], [0.53, 0.49, 37.219]], "species": ["Ge", "Ge", "Ge", "Ge", "Ni", "Ni", "Ni", "Ni", "Ni", "Ni", "Ge", "Ge", "S", "Ge", "Ni", "Ni", "S", "S", "Cd", "Cd", "Cd", "Cd", "S", "S", "S", "S", "Cd", "Cd", "Cd", "Cd", "S", "S", "S", "S", "Cd", "Cd", "Cd", "Cd", "S", "S", "S", "S", "Cd", "Cd", "Cd", "Cd", "S", "S", "S", "S", "Cd", "Cd", "Cd", "Cd", "S", "S", "S", "S", "Cd", "Cd", "Cd", "Cd", "S", "S", "S", "S", "Cd", "Cd", "Cd", "Cd", "S", "S", "S", "S", "Ni", "Ni", "Ni", "Ni", "Ge", "S", "Ge", "Ge", "Ge", "Ge", "Ge", "Ge", "Ni", "Ni", "Ni", "Ni", "Ni", "Ni", "Ge", "Ge", "Ni", "Ni", "Ge", "Ge", "Ge", "Ge", "Ni", "Ni", "Ge", "Ge", "Ni", "Ni", "Ni", "Ni", "Ge", "Ge", "Ni", "Ni"], "cartesian_positions_angstrom": [[-0.0, 0.851, -14.9], [3.152, 2.614, -14.82], [-1.471, 7.005, -13.737], [1.645, 8.818, -13.769], [-0.886, 2.394, -13.182], [2.204, 4.241, -13.292], [4.652, 3.617, -13.268], [1.536, 1.807, -13.277], [0.852, 6.592, -13.068], [-2.289, 4.803, -13.053], [0.03, 4.402, -12.78], [3.162, 6.207, -12.833], [-0.01, 0.857, -11.674], [3.087, 2.724, -11.564], [2.23, 0.379, -11.446], [1.384, 9.528, -11.44], [0.282, 7.593, -11.166], [-2.674, 5.461, -10.952], [2.276, 3.472, -9.079], [1.997, 10.934, -8.933], [0.023, 7.076, -8.622], [-2.156, 3.845, -8.873], [0.142, 4.647, -8.108], [4.123, 4.985, -8.132], [2.071, 1.126, -8.045], [1.98, 8.541, -7.975], [2.085, 8.427, -5.5], [-2.085, 8.427, -5.5], [4.17, 4.816, -5.5], [0.0, 4.816, -5.5], [-2.085, 3.612, -4.666], [0.0, 7.223, -4.666], [0.0, 0.0, -4.666], [2.085, 3.612, -4.666], [-2.085, 3.612, -2.112], [0.0, 7.223, -2.112], [0.0, 0.0, -2.112], [2.085, 3.612, -2.112], [2.085, 8.427, -1.277], [-2.085, 8.427, -1.277], [4.17, 4.816, -1.277], [0.0, 4.816, -1.277], [2.085, 8.427, 1.277], [-2.085, 8.427, 1.277], [4.17, 4.816, 1.277], [0.0, 4.816, 1.277], [-2.085, 3.612, 2.112], [0.0, 7.223, 2.112], [0.0, 0.0, 2.112], [2.085, 3.612, 2.112], [-2.085, 3.612, 4.666], [0.0, 7.223, 4.666], [0.0, 0.0, 4.666], [2.085, 3.612, 4.666], [2.085, 8.427, 5.5], [-2.085, 8.427, 5.5], [4.17, 4.816, 5.5], [0.0, 4.816, 5.5], [4.115, 4.778, 8.035], [-0.004, 4.786, 8.048], [2.087, 1.306, 8.053], [2.113, 8.382, 8.056], [-4.162, 7.227, 8.743], [-0.029, 7.22, 8.801], [4.187, 7.165, 8.894], [2.063, 3.668, 9.045], [-4.131, 7.192, 11.241], [-0.075, 7.211, 11.325], [4.188, 6.999, 11.437], [2.025, 3.758, 11.667], [2.089, 8.36, 11.966], [2.072, 1.268, 12.163], [-0.218, 4.883, 12.357], [4.322, 4.63, 12.482], [2.162, 8.521, 14.152], [-1.314, 4.656, 14.329], [1.95, 1.699, 14.334], [5.456, 3.919, 14.383], [-0.185, 2.59, 14.502], [1.851, 6.257, 14.636], [-2.646, 6.687, 14.751], [0.048, 9.202, 14.844], [-0.081, 5.856, 15.918], [3.3, 7.675, 16.018], [1.715, 2.944, 16.486], [4.844, 4.715, 16.6], [2.502, 5.302, 16.491], [-0.696, 3.59, 16.55], [1.857, 9.755, 16.39], [-1.239, 7.941, 16.402], [3.254, 3.776, 18.217], [0.193, 2.0, 18.201], [0.353, 8.801, 18.001], [-2.806, 7.024, 17.971], [-0.32, 6.404, 18.178], [2.792, 8.225, 18.207], [2.039, 5.932, 18.701], [-1.065, 4.105, 18.8], [1.623, 3.043, 19.856], [4.755, 4.858, 19.808], [-0.135, 9.72, 20.166], [-3.272, 7.883, 20.138], [-0.883, 7.383, 20.298], [2.255, 9.176, 20.334], [0.365, 5.275, 20.328], [3.468, 7.04, 20.318], [0.742, 8.148, 21.919], [-2.375, 6.385, 21.939], [1.972, 6.062, 21.956], [-1.162, 4.264, 21.966], [1.215, 3.719, 22.106], [4.388, 5.537, 22.09]]}, "structure_relaxed_in_r2scan": {"lattice_angstrom": [[6.256, 3.612, 0.0], [-4.17, 7.223, 0.0], [0.485, 0.583, 37.233]], "species": ["Ge", "Ge", "Ge", "Ge", "Ni", "Ni", "Ni", "Ni", "Ni", "Ni", "Ge", "Ge", "S", "Ge", "Ni", "Ni", "S", "S", "Cd", "Cd", "Cd", "Cd", "S", "S", "S", "S", "Cd", "Cd", "Cd", "Cd", "S", "S", "S", "S", "Cd", "Cd", "Cd", "Cd", "S", "S", "S", "S", "Cd", "Cd", "Cd", "Cd", "S", "S", "S", "S", "Cd", "Cd", "Cd", "Cd", "S", "S", "S", "S", "Cd", "Cd", "Cd", "Cd", "S", "S", "S", "S", "Cd", "Cd", "Cd", "Cd", "S", "S", "S", "S", "Ni", "Ni", "Ni", "Ni", "Ge", "S", "Ge", "Ge", "Ge", "Ge", "Ge", "Ge", "Ni", "Ni", "Ni", "Ni", "Ni", "Ni", "Ge", "Ge", "Ni", "Ni", "Ge", "Ge", "Ge", "Ge", "Ni", "Ni", "Ge", "Ge", "Ni", "Ni", "Ni", "Ni", "Ge", "Ge", "Ni", "Ni"], "cartesian_positions_angstrom": [[-0.019, 0.862, -14.949], [3.138, 2.634, -14.885], [-1.462, 6.998, -13.754], [1.627, 8.822, -13.796], [-0.868, 2.377, -13.18], [2.195, 4.215, -13.339], [4.643, 3.616, -13.29], [1.539, 1.794, -13.311], [0.872, 6.596, -13.084], [-2.315, 4.792, -13.05], [0.011, 4.419, -12.905], [3.175, 6.17, -12.907], [-0.004, 0.869, -11.689], [3.078, 2.723, -11.576], [2.228, 0.368, -11.492], [1.39, 9.547, -11.467], [0.278, 7.62, -11.157], [-2.678, 5.472, -10.931], [2.292, 3.473, -9.094], [1.992, 10.92, -8.944], [0.007, 7.084, -8.643], [-2.154, 3.869, -8.861], [0.15, 4.654, -8.094], [4.131, 5.005, -8.12], [2.061, 1.125, -8.028], [1.97, 8.541, -7.955], [2.085, 8.427, -5.5], [-2.085, 8.427, -5.5], [4.17, 4.816, -5.5], [0.0, 4.816, -5.5], [-2.085, 3.612, -4.666], [0.0, 7.223, -4.666], [0.0, 0.0, -4.666], [2.085, 3.612, -4.666], [-2.085, 3.612, -2.112], [0.0, 7.223, -2.112], [0.0, 0.0, -2.112], [2.085, 3.612, -2.112], [2.085, 8.427, -1.277], [-2.085, 8.427, -1.277], [4.17, 4.816, -1.277], [0.0, 4.816, -1.277], [2.085, 8.427, 1.277], [-2.085, 8.427, 1.277], [4.17, 4.816, 1.277], [0.0, 4.816, 1.277], [-2.085, 3.612, 2.112], [0.0, 7.223, 2.112], [0.0, 0.0, 2.112], [2.085, 3.612, 2.112], [-2.085, 3.612, 4.666], [0.0, 7.223, 4.666], [0.0, 0.0, 4.666], [2.085, 3.612, 4.666], [2.085, 8.427, 5.5], [-2.085, 8.427, 5.5], [4.17, 4.816, 5.5], [0.0, 4.816, 5.5], [4.124, 4.775, 8.035], [-0.001, 4.78, 8.051], [2.091, 1.288, 8.058], [2.109, 8.382, 8.059], [-4.162, 7.221, 8.755], [-0.024, 7.208, 8.808], [4.184, 7.162, 8.885], [2.067, 3.654, 9.024], [-4.146, 7.192, 11.269], [-0.06, 7.188, 11.35], [4.182, 6.985, 11.437], [2.039, 3.732, 11.652], [2.097, 8.356, 11.971], [2.085, 1.244, 12.147], [-0.202, 4.83, 12.349], [4.31, 4.628, 12.483], [2.217, 8.507, 14.165], [-1.266, 4.61, 14.335], [2.006, 1.664, 14.327], [5.422, 3.918, 14.392], [-0.122, 2.554, 14.578], [1.857, 6.241, 14.631], [-2.622, 6.666, 14.792], [0.086, 9.154, 14.884], [-0.062, 5.838, 15.942], [3.294, 7.619, 16.049], [1.745, 2.896, 16.509], [4.884, 4.661, 16.655], [2.567, 5.222, 16.434], [-0.706, 3.565, 16.55], [1.882, 9.735, 16.382], [-1.23, 7.89, 16.412], [3.227, 3.804, 18.251], [0.197, 2.021, 18.221], [0.343, 8.826, 17.979], [-2.816, 7.046, 17.966], [-0.352, 6.413, 18.203], [2.792, 8.276, 18.222], [2.017, 5.968, 18.626], [-1.074, 4.112, 18.812], [1.629, 3.042, 19.89], [4.748, 4.87, 19.82], [-0.126, 9.724, 20.148], [-3.288, 7.885, 20.128], [-0.902, 7.407, 20.29], [2.256, 9.186, 20.35], [0.369, 5.298, 20.293], [3.441, 7.036, 20.282], [0.696, 8.212, 21.925], [-2.41, 6.472, 21.959], [1.934, 6.135, 21.93], [-1.219, 4.35, 21.915], [1.153, 3.797, 22.105], [4.352, 5.622, 22.092]]}}], "notes_on_the_results": {"notes": ["in cells 1 and 2 the two interfaces together are rich in the semiconductor's anions, as the search could choose among a face's endings and add atoms; a real contact with fewer to draw on could have another barrier", "at electron barriers under 0.18 eV the Fermi level is inside r²SCAN's own conduction band, whose electrons may hold the barrier up", "the search could add or remove atoms at the chemical potentials given, as if from a reservoir, and the interface energy includes what that gained; had the two crystals been their only source, with pure elements left over, the same cells would give 1.47 J/m², or less if those elements reacted in turn", "the calculated gap is 0.2 to 0.4 eV narrower than the measured one"]}, "run_times": ["structure search with the learned potential PET-MAD, 2 runs (112 to 151 atoms): 949 to 954 s each on 16 vCPUs (AMD EPYC, Intel Xeon).", "r²SCAN relaxation in our DFT code, 2 runs (112 to 151 atoms): 134 to 351 s each on 16 vCPUs (Intel Xeon).", "r²SCAN single point in our DFT code (151 atoms): 5,344 s on 16 vCPUs (Intel Xeon).", "r²SCAN single point in our DFT code (112 atoms): 222 s on 16 vCPUs (Intel Xeon)."]}